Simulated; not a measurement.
{"title": "H₂O breaking the Si–Si dimer bond of (*Si)₂(*SiH)SiH, on Si(100)-(2×1), with one H on each dimer atom", "sort": "cleavage of a dimer bond", "process": "chemical etching, by neutral molecules or atoms in a vacuum, with no ions, light or solvent", "equation": "(*Si)₂(*SiH)SiH + H₂O(g) → (*Si)₂SiH(OH) + *SiH₂", "notation": "A star marks an atom that is bound to the rest of the solid, a dot a dangling bond, and (g) one molecule or atom in the gas.", "surface": "Si(100)-(2×1), with one H on each dimer atom.", "molecules": ["H₂O, water"], "series": [{"series": "A molecule breaks one of a surface atom's bonds (the proton's relay: none; the surface: Si(100)-(2×1), with one H on each dimer atom; the site: 1; the bond: to *SiH (a dimer bond); the atom's end groups: H; the atom's bonds to the solid: 3)", "what_changes": "the etchant", "here": "H₂O"}, {"series": "A molecule breaks one of a surface atom's bonds (the etchant: H₂O; the surface: Si(100)-(2×1), with one H on each dimer atom; the site: 1; the bond: to *SiH (a dimer bond); the atom's end groups: H; the atom's bonds to the solid: 3)", "what_changes": "the proton's relay", "here": "none"}, {"series": "A molecule breaks one of a surface atom's bonds (the etchant: H₂O; the proton's relay: none; the surface: Si(100)-(2×1), with one H on each dimer atom; the site: 1; the atom's end groups: H; the atom's bonds to the solid: 3; the kind of bond: one to the solid)", "what_changes": "the bond", "here": "to *SiH (a dimer bond)"}, {"series": "A molecule breaks one of a surface atom's bonds (the etchant: H₂O; the proton's relay: none; the surface: Si(100)-(2×1), with one H on each dimer atom; the site: 1; the bond: to *SiH (a dimer bond); the atom's bonds to the solid: 3)", "what_changes": "the atom's end groups", "here": "H"}, {"series": "A molecule breaks one of a surface atom's bonds (the etchant: H₂O; the proton's relay: none; the atom's end groups: H; the atom's bonds to the solid: 3; the kind of bond: one to the solid)", "what_changes": "the surface and its site, and where an atom has unlike bonds the one that breaks", "here": "Si(100)-(2×1), with one H on each dimer atom; site 1; (*Si)₂(*SiH)SiH; bond to *SiH (a dimer bond)"}], "method": {"slab": "The slab was cut from the bulk crystal, with 7 atomic layers and an H-capped back. The lowest 2 layers and their H are held. For this record DFT relaxed all but the 32 held atoms of the slab's 80 (Si₅₆H₂₄), in a periodic cell of 10.87 by 10.87 Å at 90° (1.18 nm²) that is 25 Å high.", "dft": "Plane-wave PAW DFT in our DFT code, with a cutoff of 540 eV (around which the plane waves fade out), a 2×2 mesh of k-points shifted from Γ by 0.5 and 0.5 of a step, Gaussian smearing of 0.01 eV and a dipole correction. Each gas is one molecule in a box, at the same cutoff. Structures were converged on r²SCAN+rVV10's own forces, to 0.03 eV/Å unless a doubt says otherwise, by our optimiser, in which a learned potential only chooses the next point. Each energy is then a single point with a search for lower electronic states, magnetic ones included. The values in HSE06-D3(BJ), rev-vdW-DF2, RPBE and ωB97M-V are such single points on r²SCAN+rVV10's structures, and not those methods' own minima or saddles. RPBE has no dispersion term, so can put a state that dispersion binds, as it does a large adsorbed molecule, far too high. VASP 6.6.1 repeated r²SCAN+rVV10's single points, with its own PAW datasets and a cutoff of 600 eV.", "search": "Paths were searched with the potential PET-MAD (PET-MAD-S 1.6, learned from r²SCAN without spin), with D3(BJ) added. From 1 choice of reacting atoms it relaxed 111 poses with the bonds half made, tried to climb from 16 of them to saddles, and drove the bonds from 10 other starts, and found 26 paths, repeats included. One of the lowest paths was then tried in DFT. Each saddle has a negative curvature in DFT, and was followed down on both sides. A lower path, or another reaction altogether, may exist. Any barrier between the gas and the path's start wasn't searched for in DFT. Beside those counts, a second search from 30 new starts, with another learned potential, offered DFT no further path. The lowest product was also sought by a second search, from new starts.", "clusters": "A value “on a cluster” is the slab's in ωB97M-V, plus the named method's less ωB97M-V's on H16OSi9, which is cut from each structure around the reacting atoms, with H on its 12 cut bonds. A gas is its own cluster. Those runs are our DFT code's, all-electron and scalar-relativistic, with the functionals in x2c-TZVPPall with added diffuse functions, and with no counterpoise correction. CCSD(T) is on restricted Hartree–Fock orbitals, with a frozen core and frozen natural orbitals, in x2c-TZVPPall, and MP2 adds the step to x2c-QZVPPall with diffuse functions, without extrapolating. Whatever the cluster leaves out, such as most of a molecule's binding by dispersion, stays the hybrid's. As a test of the cut, the change from r²SCAN+rVV10 to ωB97M-V in the barrier differs by 0.02 eV between cluster and slab, or 1% of that value. The lowest product has a cluster of its own, around its reacting atoms and any other changed bonds, which is cut from the surface before the step too. No test of that cut is given.", "zero_point_terms": "They are harmonic, from the vibrations of 11 atoms at and around the reacting bonds, with all the others held.", "warnings": "The optimiser's points go through the program's interface for dynamics, which can warn of a trajectory's energy whenever the search jumps to an unrelated structure. A real change of electronic state at a given structure shows against its single point, and is then listed as a doubt."}, "known_errors": ["Where 17 saddles from the same search were set against experiments, mostly for small molecules on silicon and metals, r²SCAN+rVV10's energy from the gas was off by 0.38 eV on average (70% of their mean size), and too low in 16. Against seven measured activation energies of eliminations from silanes, halodisilanes and germanes in the gas, r²SCAN+rVV10 with zero-point terms was off by 0.18 eV on average (8%), and missed our mark on the changes between like reactions (0.28 eV off, or about 100% of their mean size). On those molecules ωB97M-V (7%) and CCSD(T) (5%) met our marks. The highest step of one atom's removal didn't predict the measured activation energies of eight whole etches of Si and SiO₂, and missed our mark. Three of those, all by halogens or their atoms, had a stage for which no path to a stable product was found, and the other five were off by 0.8 eV on average (about 80%).", "In a random 44 steps with a whole barrier, a harder search from another seed moved that by a mean 0.04 eV (3%), and lowered no highest saddle by over 0.05 eV, but in two it found only a barrier 0.3 or 0.5 eV (5 or 48%) higher. Of eight with a partial or stray path, it lowered one by 1.05 eV (75% of those barriers' mean). Of 11 with no barrier, it gave a saddle in one. ", "Energies are electronic ones, extrapolated to no smearing, with no zero-point, thermal or entropy terms and no spin–orbit coupling. They hold for this slab and coverage, and the slab's size wasn't varied for this case."], "doubts": ["This is the flat monohydride, whereas a wafer that was last cleaned in HF is rougher and richer in H."], "reacting_bonds": {"mechanism_searched": "The reacting Si atom gains OH, and the Si atom from which it parts gains H.", "site_and_mechanism": "directly", "bonds_to_form": ["Si49–O81", "Si52–H82"], "bonds_to_break": ["O81–H82", "Si49–Si52"]}, "outcome": "One saddle was found on the path.", "values": [{"quantity": "barrier", "definition": "The energy of the saddle less that of the adsorbed complex. The path itself starts 0.05 eV above the latter, and no barrier between those two was calculated.", "eV": {"r²SCAN+rVV10": 1.36, "CCSD(T) on a cluster": 1.55, "HSE06-D3(BJ)": 1.34, "rev-vdW-DF2": 1.27, "RPBE": 1.36, "ωB97M-V": 1.46, "r²SCAN+rVV10 in VASP": 1.37}, "agreement": "The slab's 4 methods with dispersion span 0.19 eV, or 14% of r²SCAN+rVV10's value.", "zero_point_term_to_add_eV": {"r²SCAN+rVV10": -0.01}}, {"quantity": "saddle's energy from the gas", "definition": "The energy of the saddle less that of the reactants apart. It's negative where the saddle lies below the gas's level.", "eV": {"r²SCAN+rVV10": 1.11, "CCSD(T) on a cluster": 1.3, "HSE06-D3(BJ)": 1.12, "rev-vdW-DF2": 1.06, "RPBE": 1.47, "ωB97M-V": 1.2, "r²SCAN+rVV10 in VASP": 1.11}, "agreement": "The slab's 4 methods with dispersion agree on the sign, and span 0.14 eV, or 13% of r²SCAN+rVV10's value. RPBE, without dispersion, has the same sign as r²SCAN+rVV10.", "zero_point_term_to_add_eV": {"r²SCAN+rVV10": 0.04}}, {"quantity": "reverse barrier", "definition": "The energy of the saddle less that of the path's end.", "eV": {"r²SCAN+rVV10": 1.9, "CCSD(T) on a cluster": 2.09, "HSE06-D3(BJ)": 1.79, "rev-vdW-DF2": 1.77, "RPBE": 1.71, "ωB97M-V": 2.05, "r²SCAN+rVV10 in VASP": 1.91}, "agreement": "The slab's 4 methods with dispersion span 0.28 eV, or 15% of r²SCAN+rVV10's value.", "zero_point_term_to_add_eV": {"r²SCAN+rVV10": 0.03}}, {"quantity": "largest rise", "definition": "Each method's own largest rise from one state to a later one, between the reactants and the products, among the states that it calculated. In r²SCAN+rVV10 it's from the adsorbed complex to the saddle.", "eV": {"r²SCAN+rVV10": 1.36, "CCSD(T) on a cluster": 1.55, "HSE06-D3(BJ)": 1.34, "rev-vdW-DF2": 1.27, "RPBE": 1.47, "ωB97M-V": 1.46, "r²SCAN+rVV10 in VASP": 1.37}, "agreement": "The slab's 4 methods with dispersion span 0.19 eV, or 14% of r²SCAN+rVV10's value.", "zero_point_term_to_add_eV": {"r²SCAN+rVV10": -0.01}}, {"quantity": "adsorption energy", "definition": "The energy of the adsorbed complex less that of the reactants apart. It's negative where the gas binds, before it reacts. Only places near the reacting sites were searched.", "eV": {"r²SCAN+rVV10": -0.25, "CCSD(T) on a cluster": -0.25, "HSE06-D3(BJ)": -0.23, "rev-vdW-DF2": -0.21, "RPBE": 0.11, "ωB97M-V": -0.26, "r²SCAN+rVV10 in VASP": -0.25}, "agreement": "The slab's 4 methods with dispersion agree on the sign, and span 0.05 eV, or 20% of r²SCAN+rVV10's value. RPBE, without dispersion, has the opposite sign to r²SCAN+rVV10.", "zero_point_term_to_add_eV": {"r²SCAN+rVV10": 0.05}}, {"quantity": "reaction energy", "definition": "The energy of the path's end less that of the reactants apart. It's negative where the step releases energy. The product is the minimum in which this path ends, and may not be the lowest.", "eV": {"r²SCAN+rVV10": -0.78, "CCSD(T) on a cluster": -0.79, "HSE06-D3(BJ)": -0.67, "rev-vdW-DF2": -0.71, "RPBE": -0.24, "ωB97M-V": -0.85, "r²SCAN+rVV10 in VASP": -0.79}, "agreement": "The slab's 4 methods with dispersion agree on the sign, and span 0.18 eV, or 23% of r²SCAN+rVV10's value. RPBE, without dispersion, has the same sign as r²SCAN+rVV10.", "zero_point_term_to_add_eV": {"r²SCAN+rVV10": 0.0}}, {"quantity": "reaction energy to the lowest product found", "definition": "The same equation's energy, to the lowest product of a separate search over sites and conformers, which a learned potential proposed and DFT relaxed. No path to that product was calculated. This case's series take this value. Its route or site: directly. In it Si49 is bonded to H73, O81, Si48 and Si41; Si52 is bonded to H76, H82, Si44 and Si43; O81 is bonded to H83 and Si49; H82 is bonded to Si52.", "eV": {"r²SCAN+rVV10": -0.84, "CCSD(T) on a cluster": -0.82, "HSE06-D3(BJ)": -0.72, "rev-vdW-DF2": -0.77, "RPBE": -0.3, "ωB97M-V": -0.87, "r²SCAN+rVV10 in VASP": -0.85}, "agreement": "The slab's 4 methods with dispersion agree on the sign, and span 0.15 eV, or 18% of r²SCAN+rVV10's value. RPBE, without dispersion, has the same sign as r²SCAN+rVV10."}], "rate_constants": {"about": "log₁₀ of rates in s⁻¹ over one saddle at one site, by harmonic transition-state theory. Each takes its method's energies, and r²SCAN+rVV10's quantum vibrations of the atoms that the zero-point terms cover, with those under 50 cm⁻¹ raised to that. The spread is that of the methods with dispersion. It isn't the whole error, since tunnelling, other paths, anharmonic motion and the other atoms' entropy are left out. None is given where a barrier is too low for the theory, or from a molecule that the method binds by under 3kT. They haven't been checked against measurements, and aren't rates of growth or etching.", "tables": [{"of": "From the gas over the saddle. It's for a free site and an ideal gas at 1 Torr, and holds while adsorbed molecules mostly desorb again. None is given where they would mostly fill the site.", "rates": [{"celsius": 25, "log10_per_second": {"r²SCAN+rVV10": -16.5, "CCSD(T) on a cluster": -19.7, "HSE06-D3(BJ)": -16.7, "rev-vdW-DF2": -15.6, "RPBE": -22.6, "ωB97M-V": -18.0}, "spread_in_decades": 4.1}, {"celsius": 250, "log10_per_second": {"r²SCAN+rVV10": -8.3, "CCSD(T) on a cluster": -10.1, "HSE06-D3(BJ)": -8.3, "rev-vdW-DF2": -7.8, "RPBE": -11.7, "ωB97M-V": -9.1}, "spread_in_decades": 2.3}, {"celsius": 600, "log10_per_second": {"r²SCAN+rVV10": -3.8, "CCSD(T) on a cluster": -4.9, "HSE06-D3(BJ)": -3.8, "rev-vdW-DF2": -3.5, "RPBE": -5.8, "ωB97M-V": -4.3}, "spread_in_decades": 1.4}]}, {"of": "From the adsorbed complex over the saddle. The molecule can desorb instead, so this doesn't rank gases by how readily they react.", "rates": [{"celsius": 25, "log10_per_second": {"r²SCAN+rVV10": -10.8, "CCSD(T) on a cluster": -13.9, "HSE06-D3(BJ)": -10.5, "rev-vdW-DF2": -9.2, "RPBE": null, "ωB97M-V": -12.4}, "spread_in_decades": 4.7}, {"celsius": 250, "log10_per_second": {"r²SCAN+rVV10": -1.2, "CCSD(T) on a cluster": -3.0, "HSE06-D3(BJ)": -1.1, "rev-vdW-DF2": -0.3, "RPBE": null, "ωB97M-V": -2.1}, "spread_in_decades": 2.7}]}, {"of": "Backwards from the path's end over the saddle.", "rates": [{"celsius": 25, "log10_per_second": {"r²SCAN+rVV10": -20.2, "CCSD(T) on a cluster": -23.5, "HSE06-D3(BJ)": -18.4, "rev-vdW-DF2": -18.0, "RPBE": -17.1, "ωB97M-V": -22.9}, "spread_in_decades": 5.5}, {"celsius": 250, "log10_per_second": {"r²SCAN+rVV10": -6.2, "CCSD(T) on a cluster": -8.0, "HSE06-D3(BJ)": -5.1, "rev-vdW-DF2": -4.9, "RPBE": -4.4, "ωB97M-V": -7.7}, "spread_in_decades": 3.1}, {"celsius": 600, "log10_per_second": {"r²SCAN+rVV10": 1.3, "CCSD(T) on a cluster": 0.2, "HSE06-D3(BJ)": 1.9, "rev-vdW-DF2": 2.1, "RPBE": 2.4, "ωB97M-V": 0.4}, "spread_in_decades": 1.9}]}]}, "states": {"about": "All of these are r²SCAN+rVV10's, unless a key names another method. An atom's number is its place in the cell, and a bonded neighbour is any atom within about 1.3 times the sum of the covalent radii, which at a saddle can be a mere contact. Energies count from the surface before the step, with any arriving gas far away. An imaginary wavenumber is from DFT's curvature along a direction that the optimiser's model gave, so its size is a lower limit. Stiff vibrations are the harmonic ones above 1300 cm⁻¹, of the atoms around the reacting bonds alone. Bader's charges are left out where their basins were doubtful, and on a slab with covalent bonds between like atoms, where their signs can mislead. Löwdin's are on another scale, and are too positive by the electrons that their orbitals miss, as their mean shows. A slab's gap and edges are those of the whole thin slab at its k-points, surface states and underside included, so they aren't the material's own. Those points omit Γ, so they can overstate even the slab's gap, and serve only to compare states. Where a molecule has no bound empty level, its LUMO is a state of its box. The dipole is the whole cell's, and is positive where its positive end is on top.", "in_order": [{"state": "the surface before the step", "is": "a minimum", "lengths_Å": {"Si49–Si52": 2.41}, "stiff_vibrations_per_cm": [2154, 2161], "bonded_neighbours_Å": {"Si49": "H73 1.49, Si41 2.36, Si48 2.36, Si52 2.41", "Si52": "H76 1.49, Si43 2.36, Si44 2.36, Si49 2.41"}, "loewdin_charges_e": {"Si49": 0.15, "Si52": 0.15, "mean of all atoms": 0.04}, "gap_eV": {"r²SCAN+rVV10": 1.69, "HSE06-D3(BJ)": 2.12}, "band_edges_from_the_vacuum_eV": {"r²SCAN+rVV10": {"highest_filled": -5.24, "lowest_empty": -3.56}, "HSE06-D3(BJ)": {"highest_filled": -5.49, "lowest_empty": -3.37}}, "dipole_e_Å": 0.04}, {"state": "the arriving gas", "is": "a molecule of H₂O", "lengths_Å": {"O81–H82": 0.96}, "stiff_vibrations_per_cm": [1642, 3811, 3913], "bonded_neighbours_Å": {"O81": "H82 0.96, H83 0.96", "H82": "O81 0.96"}, "loewdin_charges_e": {"O81": -0.73, "H82": 0.43, "mean of all atoms": 0.04}, "homo_lumo_gap_eV": {"r²SCAN+rVV10": 7.22, "HSE06-D3(BJ)": 7.97}}, {"state": "the adsorbed complex", "is": "a minimum off the path, the lowest that was found with the gas whole, which may lie at another site", "energy_eV": -0.25, "lengths_Å": {"O81–H82": 0.96, "H83–H77": 2.04, "H82–H80": 2.05}, "stiff_vibrations_per_cm": [1636, 2153, 2175, 3745, 3837], "bonded_neighbours_Å": {"H77": "Si53 1.50", "H80": "Si56 1.50", "O81": "H82 0.96, H83 0.96", "H82": "O81 0.96", "H83": "O81 0.96"}, "loewdin_charges_e": {"H77": -0.08, "H80": -0.08, "O81": -0.71, "H82": 0.41, "H83": 0.41, "mean of all atoms": 0.04}, "gap_eV": {"r²SCAN+rVV10": 1.68, "HSE06-D3(BJ)": 2.11}, "dipole_e_Å": 0.09}, {"state": "the path's start", "is": "a minimum", "energy_eV": -0.19, "lengths_Å": {"Si49–O81": 3.35, "Si52–H82": 3.5, "O81–H82": 0.96, "Si49–Si52": 2.4}}, {"state": "the saddle", "is": "a saddle", "energy_eV": 1.11, "lengths_Å": {"Si49–O81": 1.92, "Si52–H82": 2.28, "O81–H82": 1.0, "Si49–Si52": 3.05}, "angles_deg": {"H82–O81–Si49": 102, "Si52–Si49–O81": 72, "O81–H82–Si52": 134, "Si49–Si52–H82": 49}, "imaginary_wavenumber_per_cm": 234, "stiff_vibrations_per_cm": [1424, 2032, 2051, 3002, 3657], "bonded_neighbours_Å": {"Si49": "H73 1.51, O81 1.92, Si41 2.34, Si48 2.34", "Si52": "H76 1.51, Si44 2.34, Si43 2.34", "O81": "H83 0.97, H82 1.00, Si49 1.92", "H82": "O81 1.00"}, "loewdin_charges_e": {"Si49": 0.44, "Si52": -0.14, "O81": -0.59, "H82": 0.39, "mean of all atoms": 0.04}, "gap_eV": {"r²SCAN+rVV10": 1.69, "HSE06-D3(BJ)": 2.12}, "dipole_e_Å": 0.43}, {"state": "the path's end", "is": "a minimum", "energy_eV": -0.78, "lengths_Å": {"Si49–O81": 1.65, "Si52–H82": 1.48, "O81–H82": 2.47, "Si49–Si52": 4.24}, "stiff_vibrations_per_cm": [2128, 2163, 2224, 3844], "bonded_neighbours_Å": {"Si49": "H73 1.50, O81 1.65, Si48 2.35, Si41 2.36", "Si52": "H82 1.48, H76 1.49, Si44 2.35, Si43 2.35", "O81": "H83 0.96, Si49 1.65", "H82": "Si52 1.48"}, "loewdin_charges_e": {"Si49": 0.74, "Si52": 0.27, "O81": -0.75, "H82": -0.04, "mean of all atoms": 0.04}, "gap_eV": {"r²SCAN+rVV10": 1.72, "HSE06-D3(BJ)": 2.15}, "dipole_e_Å": 0.13}]}, "structures": {"about": "Positions in Å of the reacting groups and the atoms that hold them, with the vacuum along +z. The minima and saddles are r²SCAN+rVV10's. The slab is periodic in its plane, so two bonded atoms may be printed a cell apart.", "the path's start": "Si41 4.15 6.71 13.74; Si43 4.00 1.44 13.72; Si44 6.71 4.15 13.74; Si48 1.44 4.00 13.72; Si49 3.22 4.92 14.97; Si52 4.92 3.22 14.96; H73 2.79 5.29 16.35; H76 5.30 2.80 16.34; O81 5.36 5.39 17.51; H82 6.26 5.08 17.61; H83 5.42 6.34 17.66", "the saddle": "Si41 4.17 6.73 13.70; Si43 4.03 1.45 13.75; Si44 6.71 4.12 13.74; Si48 1.41 3.98 13.71; Si49 2.82 5.34 15.00; Si52 4.98 3.18 15.00; H73 1.85 6.32 15.60; H76 5.62 2.54 16.22; O81 3.28 4.97 16.82; H82 4.10 4.41 16.71; H83 3.42 5.75 17.38", "the path's end": "Si41 4.12 6.75 13.73; Si43 4.03 1.39 13.73; Si44 6.76 4.12 13.73; Si48 1.39 4.03 13.74; Si49 2.53 5.61 15.04; Si52 5.54 2.62 15.06; H73 1.52 6.67 15.35; H76 6.51 1.64 15.62; O81 3.05 4.94 16.46; H82 4.87 3.29 16.21; H83 3.55 5.50 17.05"}, "run_times": ["search for the step's paths with the learned potential PET-MAD and D3(BJ) (83 atoms): 1,249 s on 16 vCPUs (Intel Xeon).", "starts for a second search with the learned potential PET-MAD and D3(BJ) (83 atoms): 307 s on 8 vCPUs (AMD EPYC).", "searches for saddles and their ends with a learned potential, and not DFT (83 atoms): 61 s on one shared H100.", "r²SCAN+rVV10 relaxation in our DFT code, with the learned potential PET-MAD choosing the steps, 7 runs (80 to 83 atoms): 29 to 62 s each on 16 vCPUs (AMD EPYC).", "r²SCAN+rVV10 single point in our DFT code, with a search for lower electronic states, 10 runs (80 to 83 atoms): 50 to 104 s each on 16 vCPUs (AMD EPYC).", "r²SCAN+rVV10 relaxation of a molecule in our DFT code, with the learned potential PET-MAD choosing the steps (3 atoms): 9 s on 8 vCPUs (AMD EPYC).", "r²SCAN+rVV10 single point of a molecule in our DFT code, with a search for lower electronic states (3 atoms): 13 s on 8 vCPUs (AMD EPYC).", "r²SCAN+rVV10 search for saddles and their ends in our DFT code, with the learned potential PET-MAD choosing the steps (83 atoms): 341 s on 16 vCPUs (AMD EPYC).", "search for the lowest product with the learned potential PET-MAD and D3(BJ) (83 atoms): 236 s on 16 vCPUs (AMD EPYC).", "first guesses at the step's saddles with the learned potential PET-MAD and D3(BJ) (83 atoms): 282 s on 16 vCPUs (AMD EPYC).", "relaxations with a learned potential, and not DFT (83 atoms): 44 s on one shared H100.", "checks of the proposed structures with the learned potential PET-MAD and D3(BJ) (83 atoms): 16 s on 8 vCPUs (AMD EPYC).", "rev-vdW-DF2 single point in our DFT code, with a search for lower electronic states, 2 runs (80 to 83 atoms): 31 to 60 s each on 16 vCPUs (AMD EPYC).", "RPBE single point in our DFT code, with a search for lower electronic states, 2 runs (80 to 83 atoms): 22 to 49 s each on 16 vCPUs (AMD EPYC).", "HSE06-D3(BJ) single point in our DFT code, with a search for lower electronic states (83 atoms): 15 s on one H100.", "ωB97M-V single point in our DFT code, with a search for lower electronic states (83 atoms): 35 s on one H100.", "rev-vdW-DF2 single point of a molecule in our DFT code, with a search for lower electronic states (3 atoms): 9 s on 8 vCPUs (AMD EPYC).", "RPBE single point of a molecule in our DFT code, with a search for lower electronic states (3 atoms): 6 s on 8 vCPUs (AMD EPYC).", "HSE06-D3(BJ) single point of a molecule in our DFT code, with a search for lower electronic states (3 atoms): 11 s on 8 vCPUs (AMD EPYC).", "ωB97M-V single point of a molecule in our DFT code, with a search for lower electronic states (3 atoms): 30 s on 8 vCPUs (AMD EPYC).", "HSE06-D3(BJ) single point in our DFT code, with a search for lower electronic states (80 atoms): 14 s on one H200.", "ωB97M-V single point in our DFT code, with a search for lower electronic states (80 atoms): 39 s on one H200.", "rev-vdW-DF2 single points on 3 structures in our DFT code, with a search for lower electronic states (83 atoms): 186 s on 16 vCPUs (AMD EPYC).", "RPBE single points on 3 structures in our DFT code, with a search for lower electronic states (83 atoms): 137 s on 16 vCPUs (AMD EPYC).", "HSE06-D3(BJ) single points on 3 structures in our DFT code, with a search for lower electronic states (83 atoms): 41 s on one H100.", "ωB97M-V single points on 3 structures in our DFT code, with a search for lower electronic states (83 atoms): 97 s on one H200.", "r²SCAN+rVV10 force constants by finite differences in our DFT code, 4 runs (80 to 83 atoms): 255 to 714 s each on 16 vCPUs (AMD EPYC).", "r²SCAN+rVV10 force constants by finite differences in our DFT code (3 atoms): 32 s on 8 vCPUs (AMD EPYC).", "single points of a molecule or a capped cluster in HSE06-D3(BJ), ωB97M-V, r²SCAN+rVV10, in a triple-zeta basis, in our DFT code, 6 runs (3 to 26 atoms): 2 to 45 s each on 8 vCPUs (AMD EPYC).", "CCSD(T) of a molecule or a capped cluster in a triple-zeta basis, with MP2 in a quadruple-zeta one, in our DFT code, 5 runs (23 to 26 atoms): 93 to 237 s each on 32 vCPUs (AMD EPYC).", "CCSD(T) of a molecule or a capped cluster in a triple-zeta basis, with MP2 in a quadruple-zeta one, in our DFT code (3 atoms): 3 s on 8 vCPUs (AMD EPYC)."]}